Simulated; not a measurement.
{"formula": "Er2CdS4", "space_group": "Fd-3m", "property": "electronic permittivity and Born charges", "method": {"name": "HSE06 perturbation theory, with the ions held, on the structure from r²SCAN", "program": "our DFT code", "known_error": "In our tests of HSE06 on 19 crystals without moments, the electronic permittivity was typically 2% from the measured one, and at worst 35% too low, but no tested crystal had 4f in the core."}, "notes": ["The indices and the reflectance, at normal incidence, hold well below the gap and above the vibrations, and the polarisability is by Clausius and Mossotti's relation.", "Tensors have x along a and y in the plane of a and b, and a Born tensor is that of the atom at its site's listed position, with a row for each direction of the field.", "The structure's stability wasn't tested in HSE06.", "The remaining notes are on the crystal's structure and ground state.", "Er is calculated as trivalent, with its 4f electrons held in the core, so their moment and levels are left out. Its PAW file is pslibrary's, regenerated with an added f projector that was set by agreement with VASP.", "The gap in r²SCAN is typically 20 to 30% too narrow, by our tests."], "caution": "Some of these results are doubtful; see the notes after them.", "values": {"electronic_permittivity": 5.29, "refractive_index": 2.3, "principal_refractive_indices": [2.3, 2.3, 2.3], "birefringence": 0.0, "reflectance_below_the_gap": 0.155, "electronic_polarisability_Å3_per_formula_unit": 24.4, "electronic_permittivity_tensor": [[5.29, 0, 0], [0, 5.29, 0], [0, 0, 5.29]], "born_charges_e": [{"site": "Er", "mean": 3.64, "tensor": [[3.64, 0.41, 0.41], [0.41, 3.64, 0.41], [0.41, 0.41, 3.64]]}, {"site": "Cd", "mean": 2.59}, {"site": "S", "mean": -2.47, "tensor": [[-2.47, -0.2, -0.2], [-0.2, -2.47, -0.2], [-0.2, -0.2, -2.47]]}]}, "structure": {"origin_choice": 2, "cell": {"a": 11.155}, "sites": [["Er", "16c", 0, 0, 0], ["Cd", "8b", 0.375, 0.375, 0.375], ["S", "32e", 0.2425, 0.2425, 0.2425]], "relaxed_in": "r²SCAN", "starting_structure": "a measured one from the Crystallography Open Database"}, "ground_state": {"method": "r²SCAN", "program": "our DFT code", "energy_above_hull_meV_per_atom": 0, "magnetic_order_without_4f_moments": "none"}, "notes_on_the_results": {"notes": ["The field's k-mesh was a little too coarse. So HSE06's response is corrected by two thirds of the change that r²SCAN shows from that mesh to a converged one, since HSE06's electronic permittivity changed by about that share in our tests. Uncorrected, the mean electronic permittivity is 5.16.", "The remaining notes are on the crystal's structure and ground state.", "Learned potentials relaxed some other structures of this formula and put them higher, and DFT didn't calculate them, so one may still be lower."]}, "run_times": {"this_property": ["Our DFT code, HSE06 single point (14 atoms, 16 k-points): 30 s on 16 vCPUs (Intel Xeon).", "Our DFT code, HSE06 DFPT permittivity and Born charges with their ground state (14 atoms, 16 k-points): 2.5 min on 16 vCPUs (AMD EPYC).", "Our DFT code, r²SCAN DFPT permittivity and Born charges with their ground state (14 atoms, 16 k-points): 1.7 min on 4 vCPUs (Intel Xeon).", "Our DFT code, r²SCAN DFPT permittivity and Born charges with their ground state (14 atoms, 4×4×4 k-mesh, 6×6×6 k-mesh for the field's response in a reduced basis): 63 s on 16 vCPUs (AMD EPYC).", "Together these used 71 vCPU-minutes."]}}